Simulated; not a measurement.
{"formula": "SrBiO3", "space_group": "C2/m", "property": "quasiparticle band gap", "method": {"name": "G₀W₀ from r²SCAN, without phonons or spin–orbit coupling, but for the values that name the coupling", "program": "dft", "known_error": "In our tests on nine simple compounds of Tl, Pb or Bi, G₀W₀ from r²SCAN was 0.3 eV too wide on average with spin–orbit coupling."}, "notes": ["For the gap with spin–orbit coupling, each band edge is moved as the coupling moves it in r²SCAN.", "The DFT code gives the quasiparticle levels, and our own scripts extrapolate them in plane waves and k-points and interpolate them onto a denser mesh of k-points.", "Coordinates of k are in the reciprocal axes of the conventional cell."], "values": {"band_gap_eV": 1.33, "gap_type": "indirect", "valence_top_at": "near k = (0.01, 0.47, 0.48)", "conduction_bottom_at": "zone-boundary point k = (0, 0, 0.5)", "least_direct_gap_eV": 2.12, "least_direct_gap_at": "near k = (0.07, 0.15, −0.52)", "numerical_error_eV": 0.09, "quasiparticle_weight_at_valence_top": 0.73, "quasiparticle_weight_at_conduction_bottom": 0.75, "gap_between_the_same_states_in_r²SCAN_eV": 0.61, "gap_between_the_same_states_with_bare_exchange_eV": 5.5, "band_gap_with_spin_orbit_eV": 1.26, "valence_top_with_spin_orbit_at": "near k = (0.01, 0.48, −0.5)", "least_direct_gap_with_spin_orbit_eV": 2.07}, "structure": {"cell": {"a": 10.366, "b": 6.044, "c": 6.062, "beta": 124.71}, "sites": [["Sr", "4i", 0.2475, 0, 0.7265], ["Bi", "2a", 0, 0, 0], ["Bi", "2d", 0, 0.5, 0.5], ["O", "4i", 0.264, 0, 0.1539], ["O", "8j", 0.0637, 0.2569, 0.3272]], "relaxed_in": "r²SCAN", "starting_structure": "a calculated one from the Alexandria database"}, "ground_state": {"method": "r²SCAN", "program": "dft", "energy_above_hull_meV_per_atom": 19, "band_gap_eV": 0.61, "band_gap_with_spin_orbit_eV": 0.55, "magnetic_order": "none"}, "notes_on_the_results": {"notes": ["On 75 k-points, with the screening and the empty bands cut off at 100 eV, G₀W₀'s gap is an unconverged 1.15 eV. Extrapolating the mesh, from 48 and 75 points, changes that by +0.06 eV. Extrapolating the basis, by runs with harder PAW files and cutoffs of up to 260 eV on a coarser mesh, and by a remainder that is fitted to higher cutoffs in small cells, changes it by +0.12 eV. An edge lies between the mesh's points, where the correction is interpolated. The numerical error is about ±0.09 eV, mostly from the basis.", "The remaining notes are on the crystal's structure and ground state.", "The crystal lies 19 meV per atom above another structure of this formula, a measured one (COD 1008815) in space group P2_1/c."]}, "run_times": {"this_property": ["G₀W₀@r²SCAN quasiparticle energies with their ground state, 3 runs (10 atoms): from 14 s (48 k-points, 397 bands, 100 eV screening cutoff) to 22 s (6 k-points, 1,537 bands, 260 eV screening cutoff) on 16 vCPUs (Intel Xeon), summing to 55 s.", "G₀W₀@r²SCAN quasiparticle energies with their ground state, 3 runs (10 atoms, 6 k-points): from 7 s (397 bands, 100 eV screening cutoff) to 19 s (802 bands, 165 eV screening cutoff) on 4 vCPUs (Intel Xeon), summing to 39 s.", "r²SCAN single point with band energies, 2 runs (10 atoms, 144 k-points): 8 s (bands at 3 k-points) and 12 s (bands at 36 k-points) on 4 vCPUs (Intel Xeon).", "r²SCAN+SOC single point with band energies (10 atoms, 105 k-points, with a search for the band edges over many further k-points): 24 s on 16 vCPUs (Intel Xeon).", "Together these used 25 vCPU-minutes."]}}